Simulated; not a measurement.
{"property": "migration barrier of a dopant or an impurity", "host": "BAs", "host_structure": "zinc-blende", "guest": "Cr", "defect": "interstitial Cr", "charge": 1, "unpaired_electrons": 5, "choice_of_charge": "A rough first look in r²SCAN tried the charges +3, +2, +1 and 0. This one was taken as the lowest of those over part of the gap. It needn't be the stable one at a given Fermi level.", "definition": "The highest point of the lowest path that was found on which the guest can travel without end in at least one direction, counted from the defect's lowest form (a form is a relaxed local minimum), at a fixed charge and spin. As for diffusion in equilibrium, the path needn't pass through that form, though a guest that starts there has to get out of it first. The guest may take a host atom's site while that atom stays beside it (within 3.3 Å for the lowest form, unless the path has a lower one, and about 4.7 Å on the way, or 0.3 Å more in the larger cell). It leaves out the energy to form the defect, and any trapping at others.", "method": "Plane-wave PAW DFT in our DFT code, on the host's r²SCAN lattice, with the supercell fixed and all atoms free. Forms were relaxed from many starts and joined by climbing-image elastic bands, in r²SCAN at 420 eV, in 64 sites with 2×2×2 k-points. The search then went on from its low forms and hops in 216 sites with one mean-value k-point. In all it took 93 relaxations and 32 bands in r²SCAN. r²SCAN's barrier is from single points on the deciding structures, at 520 eV with 2×2×2 k-points. HSE06's adds to each of those the change from r²SCAN to HSE06 in the 64-site cell, where both relaxed the forms and the bands. HSE06 had no search of its own. The number of unpaired electrons was held, and a path on which it changes could be lower. A charged cell has a uniform background, and no correction, which would nearly cancel in a barrier. There is no zero-point, thermal, spin–orbit or added dispersion term.", "known_errors": "Against measured barriers of interstitials, r²SCAN missed 13 in covalent semiconductors, mostly silicon, by 0.11 eV on average (at worst 0.75 too low); 5 of H, Li and He in TiO₂, SnO₂ and In₂O₃ by 0.42 eV on average (at worst 1.15 too low); and 10 loosely measured ones, most in nitrides, by 0.43 eV on average (at worst 1.15 too low). HSE06 did about as well. None was of a halogen or in HfO₂, ZrO₂ or Al₂O₃, and a measured barrier can include trapping or be along a harder direction. The search can miss a lower form or path. A second one, with other random starts and twice the effort, moved 3 of 97 barriers by over 0.1 eV. VASP, on the same structures, came within 0.02 eV of 18 r²SCAN barriers of closed-shell defects in hosts with a gap, on average, and 0.11 at worst.", "migration_barrier_eV": {"r2SCAN": 1.71, "HSE06": 1.69}, "r2SCAN_barrier_is_for_travel": "in all three dimensions", "directions": {"about": "These are r²SCAN's as relaxed, and those by extent count from form A. Directions and planes are in the conventional cell, and stand for their equivalents, which together may span more dimensions than one path does. All but the lowest had a lighter search, and so are upper bounds.", "r2SCAN_barriers_by_extent_of_travel_eV": {"in all three dimensions": 1.71}}, "path": {"about": "Structures and energies here are r²SCAN's as relaxed, before the final single points, and energies count from form A. A letter stands for all of a form's copies by symmetry, and a hop may be taken either way. Up to five of the lowest forms are listed, with those on the path. Other atoms than those named may lie well off their sites.", "forms": {"A": {"r2SCAN_energy_eV": 0.0, "is": "Cr between the sites. Nearest to the guest are 4 B at 2.16 to 2.17 Å and 6 As at 2.50 Å."}, "B": {"r2SCAN_energy_eV": 1.33, "is": "Cr between the sites. Nearest to the guest are 4 As at 2.28 to 2.29 Å and 6 B at 2.41 to 2.45 Å."}}, "hops": [{"hop": 1, "between": ["A", "B"], "largest_moves": "Cr by 2.1 Å", "r2SCAN_energies_along_it_eV": [0.0, 0.75, 1.71, 1.47, 1.33], "is_the_highest": true}], "a_sequence_of_hops_that_repeats": [1, 1], "at_the_highest_saddle": "Nearest to the guest are 3 B at 2.16 Å and 3 As at 2.25 Å."}, "other_spins_with_energies_over_this_lowest_form": [{"unpaired_electrons": 1, "lowest_form_eV": {"r2SCAN": 0.09, "HSE06": 0.45}, "top_of_its_path_eV": {"r2SCAN": 2.32, "HSE06": 2.64}}, {"unpaired_electrons": 3, "lowest_form_eV": {"r2SCAN_in_the_smaller_cell": 0.33}, "top_of_its_path_eV": {"r2SCAN_in_the_smaller_cell": 1.95}}], "r2SCAN_as_relaxed_by_sites_in_the_supercell_eV": {"64": 1.77, "216": 1.71, "64, for the larger cell's form and saddle": 1.77}, "structures": {"about": "The cells are the host's r²SCAN ones. The atoms are those within 4.5 Å of the guest, in Å from it, as r²SCAN relaxed them. The saddle needn't lie beside the lowest form.", "space_group": "F-43m (216)", "conventional_cell_ang": [[4.784, 0.0, 0.0], [0.0, 4.784, 0.0], [0.0, 0.0, 4.784]], "supercell_ang": [[0.0, -14.351, 0.0], [-14.351, 0.0, 0.0], [0.0, 0.0, -14.351]], "lowest_form": ["Cr 0.00 0.00 0.00", "B 1.25 -1.25 -1.25", "B -1.25 -1.25 1.25", "B 1.25 1.25 1.25", "B -1.25 1.25 -1.25", "As 0.00 -2.50 0.00", "As 2.50 0.00 0.00", "As 0.00 0.00 2.50", "As 0.00 0.00 -2.50", "As -2.50 0.00 0.00", "As 0.00 2.50 0.00", "B 1.22 -3.62 1.22", "B 3.62 -1.22 1.22", "B 1.22 -1.22 3.62", "B -1.22 -3.62 -1.22", "B 3.62 1.22 -1.22", "B -1.22 1.22 3.62", "B -3.62 -1.21 -1.22", "B -1.22 -1.21 -3.62", "B 1.21 1.22 -3.62", "B -3.62 1.22 1.22", "B 1.21 3.62 -1.22", "B -1.22 3.62 1.22", "As 2.40 -2.40 2.40", "As -2.40 -2.39 -2.40", "As 2.40 2.40 -2.40", "As -2.40 2.40 2.40", "As 2.42 -2.42 -2.42", "As -2.42 -2.42 2.42", "As 2.42 2.42 2.42", "As -2.42 2.42 -2.42"], "highest_saddle": ["Cr 0.00 0.00 0.00", "B 2.04 0.49 0.50", "B -0.49 -2.04 0.50", "B -0.50 0.50 -2.04", "As 0.82 1.92 -0.84", "As -1.92 -0.82 -0.84", "As 0.83 -0.83 1.92", "As -1.63 1.63 1.63", "B -0.45 0.45 2.92", "B -0.45 2.92 0.45", "B -2.92 0.45 0.45", "As 3.15 -0.73 -0.73", "As 0.73 -3.15 -0.73", "As 0.73 -0.73 -3.15", "B 1.92 -1.92 -1.92", "As 3.16 1.68 1.68", "As -1.68 -3.16 1.68", "As -1.69 1.69 -3.17", "B 2.03 2.96 -2.03", "B -2.96 -2.03 -2.03", "B 2.03 -2.03 2.96", "As 0.75 1.67 4.07", "As -1.67 -0.75 4.07", "As 0.75 4.07 1.67", "As -4.07 -0.75 1.67", "As -1.67 4.07 -0.75", "As -4.08 1.67 -0.75", "B 1.93 2.86 2.86", "B -2.86 -1.93 2.86", "B -2.86 2.86 -1.94"]}, "warnings_in_any_run_including_those_set_aside": {"cutoff_below_recommended": "The cutoff of 420 eV is below the recommended 500 eV.", "changed_orbitals": "An atom's p, d or f electrons moved to other orbitals or atoms between two SCF runs.", "neb_end_point": "The last end point has a residual force of 0.0564 eV/Å, so the barrier from this end point is underestimated.", "lost_moment": "An atom or the cell lost its initial magnetic moment.", "changed_spin": "The magnetic moment of an atom or the cell changed by 1.0 Bohr magnetons between two SCF runs.", "neb_electronic_states": "The barrier may be based on energies from two different electronic states."}, "run_times": ["a first look at one charge, with several r²SCAN relaxations side by side, in our DFT code (65 atoms): 778 s on 16 vCPUs (AMD EPYC).", "a stretch of the search, which is many r²SCAN relaxations and elastic bands, in our DFT code, 6 runs (65 atoms): 558 to 7,464 s each on 16 vCPUs (AMD EPYC, Intel Xeon).", "r²SCAN single point, in our DFT code, 10 runs (65 atoms): 33 to 78 s each on 16 vCPUs (AMD EPYC).", "a stretch of the search, which is many r²SCAN relaxations and elastic bands, in our DFT code, 2 runs (217 atoms): 1,250 to 4,027 s each on 32 vCPUs (AMD EPYC).", "r²SCAN single point, at the higher cutoff and on the finer mesh, in our DFT code, 4 runs (217 atoms): 375 to 1,264 s each on 16 vCPUs (AMD EPYC).", "relaxations in r²SCAN and then in HSE06, in our DFT code, 2 runs (65 atoms): 301 to 655 s each on 16 vCPUs (AMD EPYC).", "elastic bands in r²SCAN and then in HSE06, with their ends' relaxations, in our DFT code, 2 runs (65 atoms): 868 to 1,986 s each on 16 vCPUs (AMD EPYC).", "HSE06 single point, in our DFT code, 2 runs (65 atoms): 236 to 481 s each on 16 vCPUs (AMD EPYC).", "elastic bands in r²SCAN and then in HSE06, with their ends' relaxations, in our DFT code, 2 runs (65 atoms): 1,746 to 2,230 s each on 32 vCPUs (AMD EPYC)."]}